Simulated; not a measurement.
{"formula": "Na3ScBr6", "space_group": "P-31c", "property": "lattice thermal conductivity", "of": {"temperature_K": 300}, "method": {"name": "the phonons' Boltzmann equation with three-phonon, four-phonon and isotope scattering, and wave-like tunnelling between branches, on forces from r²SCAN+rVV10", "program": "The DFT code, phono3py 4.13 and FourPhonon 1.3, with our own scripts for the force constants", "known_error": "In our test of r²SCAN near 300 K on 7 crystals with such strongly damped phonons, it was typically a factor of 1.4 from the measured value, and mostly too low."}, "notes": ["The conductivity is a mean over directions, for the perfect lattice as it is at 0 K, whether or not that survives to this temperature.", "The force constants were fitted to the forces in 70 randomly displaced supercells, with Born charges found by perturbation theory with r²SCAN.", "The strongest bonds set the cubic forces' share, which says little of a loosely held atom.", "The carriers' medians are weighted by the heat that each mode carries, and that of the free path needn't be the product of the other two. These medians follow whichever modes still carry the heat, so more scattering can raise them.", "Branches are counted from the lowest at each wavevector.", "The phonons' mesh has 405 wavevectors, and a listed mode's share of the heat is that of all its equivalent wavevectors together. The modes nearest Γ also stand for the longer waves that the mesh misses, so their shares, and those of the lowest frequencies, depend on the mesh. The four-phonon rates are sampled at random, so the lifetime and share of a mode that is scattered mostly that way can be far off.", "Tunnelling between branches is in the conductivity, and is left out of the shares of the heat and of the medians.", "Wavevectors q are in the reciprocal axes of the conventional cell.", "The remaining notes are on the crystal's structure and ground state.", "The gap of a halide in r²SCAN+rVV10 is typically 25 to 35% too narrow, by our tests."], "caution": "Some of these results are doubtful; see the notes after them.", "structure": {"cell": {"a": 7.182, "c": 12.99}, "sites": [["Na", "2a", 0, 0, 0.25], ["Na", "4f", "1/3", "2/3", 0.5343], ["Sc", "2c", "1/3", "2/3", 0.25], ["Br", "12i", 0.0426, 0.3612, 0.129]], "relaxed_in": "r²SCAN+rVV10", "starting_structure": "a measured one from the Crystallography Open Database"}, "values": {"conductivity_W_per_m_K": 0.55, "conductivity_by_axis_W_per_m_K": {"a": 0.5, "b": 0.5, "c": 0.64}, "isotopically_pure_conductivity_W_per_m_K": 0.55, "conductivity_in_100_nm_grains_W_per_m_K": 0.47, "conductivity_by_axis_within_one_100_nm_grain_W_per_m_K": {"a": 0.43, "b": 0.43, "c": 0.55}, "frequency_below_which_heat_is_carried_in_100_nm_grains_cm-1": {"50%": 25, "90%": 122}, "percent_of_heat_by_the_lowest_three_branches_in_100_nm_grains": 55, "lattice_thermal_diffusivity_mm2_per_s": 0.4, "isochoric_heat_capacity_MJ_per_m3_K": 1.38, "heat_carriers": {"median_free_path_nm": 11, "median_speed_km_per_s": 1.3, "median_lifetime_ps": 9.0, "percent_of_heat_capacity_that_carries_half_the_heat": 0.67}, "frequency_below_which_heat_is_carried_cm-1": {"50%": 22, "90%": 100}, "percent_of_heat_by_frequency_cm-1": {"0 to 25": 58, "25 to 50": 19, "50 to 75": 9, "75 to 100": 4, "100 to 125": 2, "125 to 150": 1, "150 to 175": 1, "175 to 200": 0, "200 to 225": 0, "225 to 250": 2, "over 250": 3}, "percent_of_heat_by_branch": {"1": 18, "2": 20, "3": 25, "4": 5, "5": 3, "6": 2, "7 to 60": 26}, "modes_that_carry_the_most_heat": [{"branch": 3, "at": "q = (1/9, 0, 0)", "equivalent_wavevectors": 6, "frequency_cm-1": 17, "speed_km_per_s": 2.7, "lifetime_ps": 24, "percent_of_heat": 9.0}, {"branch": 3, "at": "q = (1/9, 0, 1/5)", "equivalent_wavevectors": 12, "frequency_cm-1": 23, "speed_km_per_s": 2.5, "lifetime_ps": 12, "percent_of_heat": 6.3}, {"branch": 2, "at": "q = (1/9, 0, 1/5)", "equivalent_wavevectors": 12, "frequency_cm-1": 12, "speed_km_per_s": 1.4, "lifetime_ps": 37, "percent_of_heat": 6.2}, {"branch": 3, "at": "q = (0, 0, 1/5)", "equivalent_wavevectors": 2, "frequency_cm-1": 15, "speed_km_per_s": 2.8, "lifetime_ps": 37, "percent_of_heat": 4.5}, {"branch": 1, "at": "q = (1/9, 0, 0)", "equivalent_wavevectors": 6, "frequency_cm-1": 8, "speed_km_per_s": 1.3, "lifetime_ps": 51, "percent_of_heat": 4.3}, {"branch": 1, "at": "q = (1/9, 0, 1/5)", "equivalent_wavevectors": 12, "frequency_cm-1": 11, "speed_km_per_s": 1.4, "lifetime_ps": 22, "percent_of_heat": 3.7}, {"branch": 2, "at": "q = (1/9, 0, 0)", "equivalent_wavevectors": 6, "frequency_cm-1": 10, "speed_km_per_s": 1.6, "lifetime_ps": 26, "percent_of_heat": 3.3}, {"branch": 2, "at": "q = (1/9, 0, 2/5)", "equivalent_wavevectors": 12, "frequency_cm-1": 18, "speed_km_per_s": 1.4, "lifetime_ps": 10, "percent_of_heat": 1.4}], "heat_capacity_weighted_anharmonic_linewidth_percent_of_frequency": 6.4, "cubic_forces_at_classical_thermal_displacements_percent_of_harmonic": 28, "four_phonon_percent_of_heat_carrying_phonons_scattering": 18, "tunnelling_percent_of_conductivity": 29}, "ground_state": {"method": "r²SCAN+rVV10", "program": "dft", "energy_above_hull_meV_per_atom": 13, "magnetic_order": "none"}, "notes_on_the_results": {"notes": ["The conductivity would be 19% higher without four-phonon scattering, and unchanged in the relaxation-time approximation.", "Our own correction for the longest sound waves, which phono3py's mesh samples poorly, gives 11% of the conductivity.", "The grains' walls are taken to scatter every phonon. The conductivity in grains includes 0.16 W/(m K) of tunnelling, which was calculated again with the walls' scattering added to the modes' widths. The values by axis within one grain include tunnelling.", "Tunnelling isn't calculated again for the mean values without four-phonon scattering and with one isotope of each element, but is held at 0.16 W/(m K).", "By the fitted force constants, the lowest optical mode at Γ is 30 cm⁻¹, with 89% of its kinetic energy on Br; and the lowest mode of the waves that double the cell, at A, is 20 cm⁻¹, moving the atoms mostly perpendicular to c, with 82% of its kinetic energy on Br and 10% on Na. Under 40 cm⁻¹ the fit can be off by tens of cm⁻¹, and can hide a weak instability. A mode can be low because its atoms are heavy, so these shares needn't show which atom is held most loosely.", "At 300 K its phonons are strongly damped. Heat then also shifts their frequencies, which is left out, and can change the value by a third or more.", "A separate calculation of its harmonic spectrum, by frozen waves, found no imaginary mode at its own wavevectors."]}, "run_times": {"this_property": ["Drawing of randomly displaced supercells: 1 s on 4 vCPUs (AMD EPYC).", "r²SCAN+rVV10 single point, 72 runs: from 6 s (60 atoms, 2 k-points) to 22 s (100 atoms, 4 k-points) on 16 vCPUs (AMD EPYC), summing to 14 min.", "r²SCAN+rVV10 single point, 2 runs (60 atoms, 1 k-point): 13 s each on 4 vCPUs (AMD EPYC).", "r²SCAN DFPT permittivity and Born charges with their ground state (20 atoms, 32 k-points, further k-points of its own for the field's response): 15 s on 16 vCPUs (AMD EPYC).", "phono3py and FourPhonon, phonon Boltzmann transport with three-phonon scattering and randomly sampled four-phonon processes, after a fit of force constants to given forces (20 atoms, 405 three-phonon q-points): 5.5 min on 16 vCPUs (AMD EPYC).", "Together these used 5.2 vCPU-hours."]}}